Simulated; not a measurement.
{"formula": "In5IBr4", "space_group": "C2/m", "property": "relaxed structure and formation energy", "method": {"name": "r²SCAN+rVV10", "program": "our DFT code"}, "notes": ["The values with spin–orbit coupling rest on a further run, with no atom moved. All the others leave it out. In our tests on six compounds, our DFT code and VASP differed by 0.01 eV per atom on average in the coupling's effect on the formation energy.", "The hull is built from a list of measured and predicted phases of these elements, in the same method. Most of those were relaxed by a learned potential and then loosely by DFT, which in a few left the potential's cell as it was.", "A label such as In1 counts that element's sites, in the structure's order.", "The formation energy is relative to fcc In, solid I₂ and solid Br₂."], "caution": "Some of these results are doubtful; see the notes after them.", "structure": {"cell": {"a": 14.359, "b": 4.424, "c": 11.64, "beta": 115.21}, "sites": [["In", "2a", 0, 0, 0], ["In", "4i", 0.2097, 0, 0.8725], ["In", "4i", 0.3569, 0, 0.5655], ["I", "2c", 0, 0, 0.5], ["Br", "4i", 0.2203, 0, 0.2512], ["Br", "4i", 0.4651, 0, 0.1795]], "relaxed_in": "r²SCAN+rVV10", "before_relaxation": {"source": "a calculated one from the Alexandria database", "space_group": "C2/m", "cell": {"a": 15.782, "b": 4.771, "c": 11.693, "beta": 119.48}, "sites": [["In", "2a", 0, 0, 0], ["In", "4i", 0.2034, 0, 0.8099], ["In", "4i", 0.3927, 0, 0.6062], ["I", "2c", 0, 0, 0.5], ["Br", "4i", 0.2037, 0, 0.2924], ["Br", "4i", 0.4079, 0, 0.1085]]}}, "values": {"formation_energy_eV_per_atom": -0.634, "energy_above_hull_meV_per_atom": 63, "cohesive_energy_eV_per_atom": 2.7, "band_gap_eV": 1.02, "gap_is_direct": false, "least_direct_gap_eV": 1.04, "density_g_per_cm3": 5.07, "volume_Å3_per_atom": 33.45, "magnetic_order": "none", "formation_energy_with_spin_orbit_eV_per_atom": -0.624, "band_gap_with_spin_orbit_eV": 0.97, "least_direct_gap_with_spin_orbit_eV": 1.0, "dimensions_of_bonding": 3, "is_polar": false, "nearest_neighbours_Å": {"In–Br": 2.98, "In–I": 3.32}, "neighbours": {"In1": "6 Br (4 at 3.22 and 2 at 3.27 Å) [InBr₆ octahedron, angles 77 to 103°]", "In2": "4 Br (2 at 3.04 and 2 at 3.20 Å) and 2 In at 3.48 Å [InBr₄, all to one side, with angles of 78, 87, 94 and 144°]", "In3": "4 Br (1 at 2.98, 1 at 3.33 and 2 at 3.56 Å), 2 I at 3.32 Å and 2 In at 3.56 Å", "I": "4 In at 3.32 Å", "Br1": "6 In at 3.04 to 3.56 Å", "Br2": "5 In (1 at 2.98, 2 at 3.20 and 2 at 3.22 Å)"}, "lowest_mixture_of_other_formulas": [{"formula": "InBr", "space_group": "Cmcm", "share_of_atoms": 0.8, "formation_energy_eV_per_atom": -0.741, "structure_is_from": "the Materials Project"}, {"formula": "InI", "space_group": "Cmcm", "share_of_atoms": 0.2, "formation_energy_eV_per_atom": -0.522, "structure_is_from": "the Materials Project"}], "energy_above_that_mixture_meV_per_atom": 63}, "notes_on_the_results": {"notes": ["DFT reaches this structure both by itself and after a learned potential has taken the relaxation's first steps. No distortion of lower symmetry was looked for, except any that an order of spins or orbitals brings, so the crystal may be unstable against one.", "The crystal's relaxation moved far from the starting structure.", "Through its 6 Br, In1 shares edges with 8 In, and corners with 10 In (In–Br–In 88 to 151°). Through its 4 Br, In2 shares edges with 4 In, and corners with 10 In (In–Br–In 88 to 171°). Through its 2 I and 4 Br, In3 shares edges with 8 In, and corners with 9 In (In–Br/I–In 111 to 180°).", "No moments survive from a start with parallel spins.", "The band gap is indirect, from the zone-boundary point k = (0, 0, 0.5) to the zone-boundary point k = (0.5, 0.5, 0). The least direct gap lies at the zone-boundary point k = (0, 0, 0.5). Here k is in the reciprocal axes of the conventional cell.", "At its size, the gap in r²SCAN+rVV10 is typically 20 to 40% too narrow, by our tests, and can be under half the real one."], "on_the_method": {"known_error": "On compounds with a large volume per atom in our tests, it missed measured formation enthalpies by 0.06 eV per atom and volumes by 1.7% on average. Its competing phases and elements may have used any of our builds. Put on one zero, their energies agreed within 0.13 meV per atom in nine of ten, but about one magnetic run in fifty ended in another state."}}, "run_times": {"relaxation_and_ground_state": ["The learned potential PET-MAD, first guess at the structure, which DFT may not use (10 atoms): 11 s on 4 vCPUs (Intel Xeon).", "Our DFT code, r²SCAN+rVV10 single point, 3 runs (10 atoms): from 10 s (24 k-points) to 18 s (30 k-points, spin-polarised) on 4 vCPUs (Intel Xeon), summing to 46 s.", "Our DFT code, r²SCAN+rVV10 relaxation, 4 runs (10 atoms): from 6 s (30 k-points, 2 steps) to 24 s (30 k-points, 15 steps) on 16 vCPUs (Intel Xeon), summing to 47 s.", "Our DFT code, r²SCAN+rVV10 relaxation (10 atoms, 24 k-points, 2 steps): 11 s on 4 vCPUs (Intel Xeon).", "Our DFT code, r²SCAN+rVV10 single point with band energies, 2 runs (10 atoms, 30 k-points): 8 s (bands at 41 k-points) and 9 s (bands at 74 k-points) on 16 vCPUs (Intel Xeon).", "Our DFT code, r²SCAN+rVV10+SOC single point with band energies (10 atoms, 24 k-points, bands at 9 k-points): 15 s on 16 vCPUs (Intel Xeon).", "Together these used 26 vCPU-minutes."]}}